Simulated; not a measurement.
{"formula": "Ta7Nb5", "space_group": "Cmmm", "property": "electric field gradients and quadrupole couplings", "method": {"name": "r²SCAN", "program": "dft", "known_error": "In our tests on 74 crystals, 83 quadrupole couplings of various elements lay typically 10% from the measured ones, and within 25% four times in five, though small ones can be far off."}, "notes": ["Spin–orbit coupling is left out, which can move the gradients at and beside Ta. In our tests it moved some heavy elements' by next to nothing, and Bi's in Bi₂Se₃ by over half."], "caution": "Some of these results are doubtful; see the notes after them.", "structure": {"cell": {"a": 6.608, "b": 19.836, "c": 3.302}, "sites": [["Ta", "2a", 0, 0, 0], ["Ta", "4i", 0, 0.1658, 0], ["Ta", "8q", 0.2476, 0.4169, 0.5], ["Nb", "2b", 0.5, 0, 0], ["Nb", "4f", 0.25, 0.25, 0.5], ["Nb", "4i", 0, 0.3314, 0]], "relaxed_in": "r²SCAN", "starting_structure": "a calculated one from the Alexandria database"}, "values": {"sites": null}, "ground_state": {"method": "r²SCAN", "program": "dft", "energy_above_hull_meV_per_atom": 5, "magnetic_order": "none"}, "notes_on_the_results": {"notes": ["The gradients are for atoms at rest. Vzz is the tensor's principal value of largest size, in 10²¹ V/m², and η its asymmetry. C_Q is the size of eQVzz/h, for ⁹³Nb, which has spin 9/2 and Q = −320 mb (Stone, IAEA, INDC(NDS)-0833, 2021). A site's number counts its element's sites in the structure's order. None is given as a value, since a gradient at Nb didn't settle.", "The gradient at Nb1 didn't settle, since its Vzz of about −0.93 changes by 0.28 on a coarser mesh of k-points.", "At Nb2, Vzz = −2.23 at 81° to its shortest bond (to Nb) and η = 0.76, so ⁹³Nb has C_Q = 17.3 MHz and its highest NQR line at 2.74 MHz. A coarser mesh of k-points changes it by 12%.", "The gradient at Nb3 didn't settle, since its Vzz of about +0.51 changes by 0.27 on a coarser mesh of k-points.", "By Löwdin's projections, Nb2's d orbitals hold 4.41 electrons, and dxy + dx²−y² − (dxz + dyz)/2 − dz² is 0.00, with z along the axis of Vzz. These counts move charge from anions to cations, so they compare only between sites with like neighbours, and to about 0.03 electron. A positive imbalance makes Vzz more positive, but uneven p orbitals, which aren't counted, often outweigh it.", "Vzz at other sites: Ta1 −1.77, Ta2 −1.55, Ta3 +1.37. Vzz at Ta is unsure, since it changes much with the k-points.", "At another element's site that isn't called unsure, a coarser mesh of k-points may change the gradient by up to a quarter, or by 0.04 × 10²¹ V/m² where it is small."]}, "run_times": {"this_property": ["r²SCAN single point with electric field gradients, 2 runs (12 atoms): 6 s (440 k-points) and 16 s (880 k-points) on 16 vCPUs (AMD EPYC).", "r²SCAN single point (12 atoms, 440 k-points): 15 s on 16 vCPUs (AMD EPYC).", "Together these used 9.9 vCPU-minutes."]}}